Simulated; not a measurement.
{"formula": "Na3Cu3P2", "space_group": "R-3m", "property": "refractive index and optical absorption", "method": {"name": "r²SCAN by independent particles, moved to HSE06's gap, without excitons, local fields, phonons or spin–orbit coupling", "program": "dft", "known_error": "In our tests on 54 crystals with direct gaps over 1.2 eV, it missed the refractive index measured below the gap by 3% on average, while Abbe numbers were about a quarter too high, and absorption near the edge was often only half the measured."}, "notes": ["The onsets share the error of HSE06's gap. In our tests on 80 compounds of Cu or Ag, HSE06 missed the measured gap by 0.35 eV on average, and was usually too narrow.", "Coordinates of k are in the reciprocal axes of the conventional cell."], "structure": {"cell": {"a": 5.162, "c": 19.011}, "sites": [["Na", "3a", 0, 0, 0], ["Na", "6c", 0, 0, 0.4075], ["Cu", "9d", 0.5, 0, 0.5], ["P", "6c", 0, 0, 0.2547]], "relaxed_in": "r²SCAN", "starting_structure": "a calculated one, made by putting other elements into a structure from the Materials Project or the Crystallography Open Database and relaxing it with the learned potential PET-OMat"}, "values": {"refractive_index_at_long_wavelengths": 3.22, "electronic_permittivity": 10.5, "refractive_index_at_589_nm": 4.42, "refractive_index_at_589_nm_by_polarisation": {"across c": 5.06, "along c": 3.14}, "birefringence_at_long_wavelengths": 0.688, "birefringence_at_589_nm": 1.918, "abbe_number": null, "onset_of_direct_absorption_at_1_per_μm_eV": 1.33, "onset_above_band_gap_eV": 0.33, "onset_of_direct_absorption_at_10_per_μm_eV": 1.89, "direct_absorption_at_589_nm_per_μm": 40, "efficiency_of_an_ideal_solar_cell_0.5_μm_thick_by_direct_absorption_percent": 22.7}, "ground_state": {"method": "r²SCAN", "program": "dft", "energy_above_hull_meV_per_atom": 0, "magnetic_order": "none"}, "notes_on_the_results": {"notes": ["Every transition is moved up by 0.56 eV, which makes the least direct gap 1.33 eV, as in HSE06. The band gap in HSE06 is 1.00 eV, and without phonons nothing is absorbed between the two.", "The transition across r²SCAN's least direct gap, at a point near k = (0, 0, 0.56), is allowed: its Kane energy 2|p|²/m is 3.43 eV, as a mean over polarisations (5.1 across c and 0.00 along c). That is summed over the 2 transitions within about 0.03 eV of the lowest.", "Some polarisation reaches 1 per μm at 1.33 eV, and at 1.78 eV all of them do, a spread of 0.45 eV. By axis, it is first reached at 1.33 eV across c and 1.78 eV along c.", "Up to 8 eV, the mean ε₂, smoothed by 0.1 eV, has peaks of 19 at 2.2 eV, 8.8 at 3.5 eV, 12 at 4.2 eV and 5.7 at 6.6 eV.", "Light of 589 nm lies above the direct gap, so the index there is the real part of a complex one, which we haven't tested and which can change fast with the wavelength. The mean index doesn't rise from 656 nm to 486, where it is 4.31 and 2.31, so it has no Abbe number.", "The mean indices, the absorption, its onsets and the efficiency are from n and k averaged over the three principal polarisations, whose permittivities are the eigenvalues of the complex tensor. The electronic permittivity is the mean of those eigenvalues in the static limit, and so needn't be the mean index squared. At 589 nm the three polarisations have indices of 3.14, 5.06 and 5.06, and coefficients 4πk/λ of 1.7, 59 and 59 per μm. Where the polarisations differ much, a real film or powder can be far from their mean, depending on its grains' size and orientation.", "Sunlight (AM1.5G) offers 48.4 mA/cm² above the band gap of 1.00 eV, of which a film 500 nm thick on a mirror, with no reflection at its front, absorbs 35.3 by direct transitions. With only the radiative loss of a perfect absorber with that gap, a film's efficiency would be 22.7%. With so indirect a gap a real film also absorbs with a phonon's help, as silicon does, and could be far more efficient.", "The remaining notes are on the crystal's structure and ground state.", "At its size, the gap in r²SCAN is typically 20 to 40% too narrow, by our tests, and can be under half the real one."]}, "run_times": {"this_property": ["HSE06 single point with band energies (8 atoms, 108 k-points, bands at 2 k-points): 13 s on 16 vCPUs (AMD EPYC).", "r²SCAN single point with independent-particle optics (8 atoms, 245 k-points, 77 bands, k·p interpolation between the k-points): 39 s on 4 vCPUs (Intel Xeon).", "r²SCAN single point with independent-particle optics (8 atoms, 245 k-points, 1 k-point for the optics, 12 empty bands): 9 s on 4 vCPUs (Intel Xeon).", "Together these used 6.7 vCPU-minutes."]}}